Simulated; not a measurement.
{"formula": "LaMnAl11O19", "space_group": "P6_3mc", "property": "electric field gradients and quadrupole couplings", "method": {"name": "r²SCAN+U (U = 1.7 eV on Mn)", "program": "dft", "known_error": "In our tests on 74 crystals, none a known magnet or with a U, 83 quadrupole couplings lay typically 10% from the measured ones, but small ones can be far off, and in four salts with nearly degenerate d orbitals Fe's Mössbauer splittings were mostly 1.6 to 3 times too large."}, "notes": ["The gradients are for atoms at rest. Vzz is the tensor's principal value of largest size. A coupling is the size of eQVzz/h, for the isotope's tabulated quadrupole moment Q (Stone, IAEA, INDC(NDS)-0833, 2021). A site's number counts its element's sites in the structure's order.", "The gradients are those of the magnetic state, whose order, uneven filling of the orbitals or slight distortion can give a site a gradient or an asymmetry that the structure's symmetry forbids. Where it makes a site's atoms differ, the largest is given. An NQR line leaves out the hyperfine field of that order, which would split it.", "The remaining notes are on the crystal's structure and ground state.", "In our tests on oxides of divalent Mn or Ni, the gap in r²SCAN with a U was mostly too narrow, by up to 1.8 eV.", "r²SCAN+U can choose the wrong magnetic order, or give one to a crystal that really has none."], "caution": "Some of these results are doubtful; see the notes after them.", "structure": {"cell": {"a": 5.602, "c": 22.21}, "sites": [["La", "2b", "1/3", "2/3", -0.0017], ["Mn", "2b", "1/3", "2/3", 0.2719], ["Al", "2a", 0, 0, 0.2499], ["Al", "2a", 0, 0, 0.4835], ["Al", "2b", "1/3", "2/3", 0.4352], ["Al", "2b", "1/3", "2/3", 0.5559], ["Al", "2b", "1/3", "2/3", 0.7219], ["Al", "6c", 0.1668, 0.8332, 0.8548], ["Al", "6c", 0.1683, 0.8317, 0.138], ["O", "2a", 0, 0, 0.1016], ["O", "2a", 0, 0, 0.4012], ["O", "2b", "1/3", "2/3", 0.1816], ["O", "2b", "1/3", "2/3", 0.8036], ["O", "6c", 0.145, 0.855, 0.3047], ["O", "6c", 0.1567, 0.8433, 0.6963], ["O", "6c", 0.1804, 0.8196, 0.4958], ["O", "6c", 0.4935, 0.5065, 0.8984], ["O", "6c", 0.4967, 0.5033, 0.0943]], "relaxed_in": "r²SCAN+U (U = 1.7 eV on Mn)", "starting_structure": "a guess, made by putting other elements into another crystal's structure, and relaxing or resizing it with learned potentials"}, "values": {"sites": {"La": {"Vzz_1e21_V_per_m2": -11.1, "asymmetry": 0.0, "isotope": "139La", "quadrupole_coupling_size_MHz": 55.1, "highest_NQR_line_MHz": 11.8}, "Mn": {"Vzz_1e21_V_per_m2": 0.154, "asymmetry": 0.06, "isotope": "55Mn", "quadrupole_coupling_size_MHz": 1.23, "highest_NQR_line_MHz": 0.368}, "Al1": {"Vzz_1e21_V_per_m2": -0.65, "asymmetry": 0.0, "Vzz_axis": "along c", "isotope": "27Al", "quadrupole_coupling_size_MHz": 2.32, "highest_NQR_line_MHz": 0.695}, "Al2": {"Vzz_1e21_V_per_m2": 2.62, "asymmetry": 0.0, "Vzz_axis": "along c (towards a neighbouring O)", "isotope": "27Al", "quadrupole_coupling_size_MHz": 9.3, "highest_NQR_line_MHz": 2.79}, "Al3": {"Vzz_1e21_V_per_m2": 1.06, "asymmetry": 0.0, "Vzz_axis": "along c", "isotope": "27Al", "quadrupole_coupling_size_MHz": 3.76, "highest_NQR_line_MHz": 1.13}, "Al4": {"Vzz_1e21_V_per_m2": 1.02, "asymmetry": 0.0, "Vzz_axis": "along c", "isotope": "27Al", "quadrupole_coupling_size_MHz": 3.62, "highest_NQR_line_MHz": 1.09}, "Al5": {"Vzz_1e21_V_per_m2": 0.49, "asymmetry": 0.0, "Vzz_axis": "along c (towards a neighbouring O)", "isotope": "27Al", "quadrupole_coupling_size_MHz": 1.75, "highest_NQR_line_MHz": 0.525}, "Al6": {"Vzz_1e21_V_per_m2": 1.98, "asymmetry": 0.08, "Vzz_axis": "towards a neighbouring O", "isotope": "27Al", "quadrupole_coupling_size_MHz": 7.02, "highest_NQR_line_MHz": 2.1}, "Al7": {"Vzz_1e21_V_per_m2": -2.18, "asymmetry": 0.39, "Vzz_axis": "towards a neighbouring O", "isotope": "27Al", "quadrupole_coupling_size_MHz": 7.73, "highest_NQR_line_MHz": 2.25}, "O1": {"Vzz_1e21_V_per_m2": -1.33, "asymmetry": 0.0, "isotope": "17O", "quadrupole_coupling_size_MHz": 0.822, "highest_NQR_line_MHz": 0.247}, "O2": {"Vzz_1e21_V_per_m2": 1.63, "asymmetry": 0.0, "isotope": "17O", "quadrupole_coupling_size_MHz": 1.01, "highest_NQR_line_MHz": 0.303}, "O3": {"Vzz_1e21_V_per_m2": 0.175, "asymmetry": 0.02, "isotope": "17O", "quadrupole_coupling_size_MHz": 0.108, "highest_NQR_line_MHz": 0.032}, "O4": {"Vzz_1e21_V_per_m2": 3.63, "asymmetry": 0.0, "isotope": "17O", "quadrupole_coupling_size_MHz": 2.25, "highest_NQR_line_MHz": 0.675}, "O5": {"Vzz_1e21_V_per_m2": 1.44, "asymmetry": 0.96, "isotope": "17O", "quadrupole_coupling_size_MHz": 0.893, "highest_NQR_line_MHz": 0.238}, "O6": {"Vzz_1e21_V_per_m2": 2.91, "asymmetry": 0.14, "isotope": "17O", "quadrupole_coupling_size_MHz": 1.8, "highest_NQR_line_MHz": 0.539}, "O7": {"Vzz_1e21_V_per_m2": 4.03, "asymmetry": 0.86, "isotope": "17O", "quadrupole_coupling_size_MHz": 2.49, "highest_NQR_line_MHz": 0.674}, "O8": {"Vzz_1e21_V_per_m2": -2.62, "asymmetry": 0.98, "isotope": "17O", "quadrupole_coupling_size_MHz": 1.62, "highest_NQR_line_MHz": 0.431}, "O9": {"Vzz_1e21_V_per_m2": -1.88, "asymmetry": 0.84, "isotope": "17O", "quadrupole_coupling_size_MHz": 1.16, "highest_NQR_line_MHz": 0.315}}}, "ground_state": {"method": "r²SCAN+U", "program": "dft", "energy_above_hull_meV_per_atom": 0, "magnetic_order": "antiferromagnetic"}, "notes_on_the_results": {"notes": ["By Löwdin's projections, Al2's p orbital along the axis of Vzz holds 0.38 electrons, and the two across it 0.43 each on average; Al6's p orbital along the axis of Vzz holds 0.41 electrons, and the two across it 0.43 each on average; Al7's p orbital along the axis of Vzz holds 0.43 electrons, and the two across it 0.41 each on average. These counts move charge from anions to cations, so they compare only between sites with like neighbours, and to about 0.03 electron. In our tests an imbalance of under 0.2 electron followed the gradient poorly.", "Where the asymmetry is near 1, Vzz's sign and axis say little."]}, "run_times": {"this_property": ["r²SCAN+U single point with electric field gradients (128 atoms, 48 k-points, spin-polarised): 5.9 min on 32 vCPUs (AMD EPYC).", "r²SCAN+U single point (128 atoms, 48 k-points, spin-polarised): 8.8 min on 32 vCPUs (AMD EPYC).", "Together these used 7.8 vCPU-hours."]}}